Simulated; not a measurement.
{"formula": "Ag2MnF6", "space_group": "C2/m", "property": "phonon spectrum", "method": {"name": "harmonic phonons by finite displacements in r²SCAN+U", "program": "Our DFT code for the forces and phonopy 4.13 for the interpolation, with our own scripts for the force constants and sums", "known_error": "In our tests of r²SCAN, 11 of 136 crystals with a measured structure had an imaginary mode, and in 7 crystals whose lowest mode was at 20i to 73i cm⁻¹, VASP's lay within 9 cm⁻¹ of it."}, "notes": ["The LO–TO splitting is from Born charges and ε∞ found by perturbation theory in our DFT code with PBEsol+U, on the crystal as relaxed in PBEsol+U, with a U of 3.9 eV on Mn, so the longitudinal modes and the highest frequency are less sure than the rest.", "The optical frequencies at Γ are without the shift of the longitudinal modes.", "The zone's boundary is listed only where a wave doubles the cell.", "A negative frequency is an imaginary one.", "Wavevectors q are in the reciprocal axes of the conventional cell.", "The remaining notes are on the crystal's structure and ground state.", "In our tests on five chlorides and bromides, the gap in r²SCAN with a U was up to 1.5 eV too narrow. We have tested no fluoride, whose gap may be several eV too narrow.", "r²SCAN+U can choose the wrong magnetic order, or give one to a crystal that really has none."], "caution": "Some of these results are doubtful; see the notes after them.", "structure": {"cell": {"a": 6.63, "b": 7.154, "c": 5.624, "beta": 114.47}, "sites": [["Ag", "4i", 0.354, 0, 0.6356], ["Mn", "2a", 0, 0, 0], ["F", "4i", 0.2815, 0, 0.0219], ["F", "8j", 0.0807, 0.175, 0.2594]], "relaxed_in": "r²SCAN+U (U = 1.7 eV on Mn)", "starting_structure": "a calculated one from the Alexandria database"}, "values": {"has_imaginary_modes": null, "highest_frequency_cm-1": 647, "optical_frequencies_at_gamma_cm-1": [-13, 59, 87, 98, 116, 118, 129, 141, 164, 202, 228, 270, 273, 285, 292, 304, 307, 339, 483, 486, 546, 562, 569, 583], "highest_longitudinal_frequency_at_gamma_cm-1": 633, "frequencies_at_zone_boundary_cm-1": {"q = (0, 0, 1/2)": [15, 37, 42, 50, 53, 89, 105, 117, 128, 140, 155, 159, 197, 217, 273, 274, 286, 296, 311, 315, 338, 467, 477, 541, 579, 581, 645], "q = (1, 0, 0)": [28, 40, 46, 56, 68, 83, 93, 117, 139, 142, 154, 173, 188, 202, 250, 250, 301, 306, 312, 316, 347, 465, 496, 537, 586, 598, 602], "q = (1, 0, 1/2)": [28, 41, 65, 70, 87, 111, 113, 115, 124, 124, 132, 138, 190, 203, 253, 255, 286, 304, 311, 316, 360, 493, 504, 540, 566, 573, 591], "q = (1/2, 1/2, 1/2)": [32, 52, 54, 62, 87, 93, 94, 96, 122, 125, 157, 171, 192, 210, 254, 262, 294, 296, 311, 319, 351, 474, 484, 537, 556, 597, 628], "q = (1/2, 1/2, 0)": [44, 52, 53, 77, 81, 82, 92, 108, 126, 134, 140, 150, 196, 208, 264, 265, 298, 298, 308, 319, 345, 465, 486, 538, 561, 587, 647]}, "dispersion_cm-1": {"(ζ, 0, 0)": {"ζ = 0": [-13, 0, 0, 0, 59, 97, 98, 116, 118, 129, 141, 178, 202, 228, 272, 273, 285, 292, 304, 309, 340, 483, 486, 546, 562, 569, 633], "ζ = 1/2*": [37, 46, 51, 54, 78, 81, 103, 123, 124, 132, 147, 151, 199, 210, 263, 263, 296, 302, 307, 318, 342, 473, 480, 534, 584, 586, 633], "ζ = 1": [28, 40, 46, 56, 68, 83, 93, 117, 139, 142, 154, 173, 188, 202, 250, 250, 301, 306, 312, 316, 347, 465, 496, 537, 586, 598, 602]}, "(0, ζ, 0)": {"ζ = 0": [-13, 0, 0, 0, 59, 87, 98, 116, 118, 140, 141, 164, 202, 228, 270, 273, 285, 292, 304, 307, 339, 483, 486, 546, 569, 583, 597], "ζ = 1/6*": [-15, 12, 20, 34, 59, 87, 99, 115, 115, 134, 144, 166, 201, 226, 269, 271, 285, 293, 306, 309, 341, 483, 484, 545, 571, 583, 599], "ζ = 1/2*": [8, 38, 52, 53, 84, 88, 97, 101, 122, 123, 143, 175, 196, 211, 260, 262, 293, 297, 310, 314, 347, 469, 490, 538, 581, 590, 605], "ζ = 1": [28, 40, 46, 56, 68, 83, 93, 117, 139, 142, 154, 173, 188, 202, 250, 250, 301, 306, 312, 316, 347, 465, 496, 537, 586, 598, 602]}, "(0, 0, ζ)": {"ζ = 0": [-13, 0, 0, 0, 59, 89, 98, 116, 118, 129, 141, 188, 202, 228, 270, 273, 285, 292, 304, 308, 344, 483, 486, 546, 562, 576, 620], "ζ = 1/8*": [-18, 11, 19, 40, 58, 90, 90, 114, 119, 135, 139, 186, 202, 226, 271, 273, 286, 291, 305, 309, 343, 482, 483, 545, 565, 577, 624], "ζ = 1/4*": [-14, 22, 28, 55, 76, 76, 94, 108, 123, 136, 144, 180, 201, 222, 272, 273, 289, 290, 308, 311, 341, 476, 480, 542, 572, 578, 633], "ζ = 1/2": [15, 37, 42, 50, 53, 89, 105, 117, 128, 140, 155, 159, 197, 217, 273, 274, 286, 296, 311, 315, 338, 467, 477, 541, 579, 581, 645]}}, "density_of_states": {"bin_width_cm-1": 40, "percent_of_modes": [5, 13, 13, 12, 6, 4, 7, 15, 4, 0, 0, 4, 4, 4, 7, 4, 0], "percent_imaginary": 0.2}, "mean_frequency_cm-1": null, "zero_point_energy_meV_per_atom": null, "vibrational_entropy_J_per_K_mol_atoms": null, "isochoric_heat_capacity_J_per_K_mol_atoms": null}, "ground_state": {"method": "r²SCAN+U", "program": "our DFT code", "energy_above_hull_meV_per_atom": 0, "magnetic_order": "ferromagnetic", "kind_of_order_is_decided_in_this_method": false}, "notes_on_the_results": {"notes": ["The force constants are from frozen waves at 6 distinct wavevectors, on a superlattice that is at least 9 Å across. One more wave was calculated, where the interpolation was imaginary. 2 further waves were calculated apart, and the interpolation doesn't use them.", "It isn't settled whether any mode is imaginary. The lowest calculated mode is 13i cm⁻¹ at q = (0, 0, 1/5). That mode's stiffness is within the calculation's noise of zero. It has 85% of its kinetic energy on F and 12% on Ag. F moves furthest.", "The sums over the modes don't count as values, since they need every mode to be real, which is in doubt. With every imaginary mode, which is 0.2% of all, taken as a real one of the same size, the sums over the zone give a mean frequency of 255 cm⁻¹, a zero-point energy of 47.5 meV per atom, and at 298 K an entropy of 29.7 and a heat capacity of 21.2 J/(K·mol of atoms). The lowest gap in the spectrum runs from 228 to 249 cm⁻¹.", "The forces are those of its calculated ferromagnetic order at 0 K.", "The dispersion's lines are in the reciprocal axes of the conventional cell, and run from Γ up to the wave that doubles the primitive cell. A point with * is interpolated, which is least sure for the lowest branches, and can make a real mode imaginary. At ζ = 0 the longitudinal modes have their shift for that direction. On a superlattice under 10 Å across, a low mode with * can be off by half or more, as one was in our test of HfVGe. A mode with * that lies below the lowest calculated one may be the interpolation's own error. Here the interpolation may well make the lowest modes too soft.", "The remaining notes are on the crystal's structure and ground state.", "The magnetic order is undecided, since the lowest states are too close to rank with confidence.", "The gap depends on the order: in r²SCAN+U and on the same k-points, another state, with opposed spins and no net moment, has a gap that is 0.07 eV wider."]}, "run_times": {"this_property": ["Our DFT code, r²SCAN+U single point, 3 runs (9 atoms, spin-polarised): from 21 s (256 k-points) to 22 s (240 k-points) on 4 vCPUs (AMD EPYC), summing to 64 s.", "Our DFT code, r²SCAN+U single point, 100 runs (spin-polarised): from 11 s (9 atoms, 256 k-points) to 3.0 min (72 atoms, 30 k-points) on 16 vCPUs, summing to 85 min.", "Our DFT code, PBEsol+U single point, 3 runs (9 atoms, spin-polarised): from 7 s (100 k-points) to 18 s (360 k-points) on 4 vCPUs (AMD EPYC), summing to 40 s.", "Our DFT code, PBEsol+U relaxation (9 atoms, 100 k-points, spin-polarised, 7 steps): 15 s on 4 vCPUs (AMD EPYC).", "Our DFT code, PBEsol+U relaxation (9 atoms, 160 k-points, spin-polarised, 2 steps): 8 s on 16 vCPUs (AMD EPYC).", "Our DFT code, PBEsol+U single point with band energies (9 atoms, 324 k-points, bands at 301 k-points, spin-polarised): 13 s on 16 vCPUs (AMD EPYC).", "Our DFT code, PBEsol+U single point with band energies (9 atoms, 324 k-points, bands at 20 k-points, spin-polarised): 16 s on 4 vCPUs (AMD EPYC).", "Our DFT code, PBEsol+U DFPT permittivity and Born charges with their ground state (9 atoms, 192 k-points, further k-points of its own for the field's response, spin-polarised): 22 s on 16 vCPUs (AMD EPYC).", "phonopy, phonon spectrum and thermal properties from given force constants (9 atoms): 2 s on 4 vCPUs (Intel Xeon).", "phonopy, phonon density of states from given force constants (9 atoms): 2 s on 4 vCPUs (AMD EPYC).", "phonopy, phonon dispersion from given force constants (9 atoms): 1 s on 4 vCPUs (AMD EPYC).", "Together these used 23 vCPU-hours."]}}